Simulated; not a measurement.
{"material": "amorphous Al₀.₉Lu₀.₁O₁.₅ on GaN", "family": "amorphous insulators on GaN and silicon carbide", "design": {"channel": "GaN", "host": "Al", "guest": "Lu", "share": 0.1, "nitrogen": 0}, "what": "band alignment of amorphous Al₀.₉Lu₀.₁O₁.₅ on GaN(0001)", "method": "The line-up is the mean of 10 stacks in r²SCAN, and the insulator's edges are the median of 6 vibrating cells in dielectric-dependent PBE0. All were quenched with the learned potential PET-MAD. The channel's edges are HSE06's, with spin–orbit coupling. The code is our DFT code, but for the channel's lattice and spin–orbit shift and the permittivity, which are VASP's. The interfaces are abrupt, with no interlayer. A stack has a gap if r²SCAN gives it over 0.3 eV at its one k-point. The others are averaged in, and the barriers are unsound if they are the majority. VASP is version 6.6.1, in our patched build r9 for the channel, and our patched build r10 for the permittivity. Stacks and cells of the glass are tested by their structures, with limits of our own, and those that fail are left out of the means. A stack fails if no chain of bonds leads through its insulator, if it holds a molecule of N₂, or if it partly crystallised. A cell of the glass fails for either of the last two reasons, and also counts as partly crystallised if neighbouring cations' bond-order vectors q₆ overlap by over 0.5 on average. One with a bond between two anions is also run in r²SCAN on 2×2×2 k-points, and fails unless it has a gap of at least 0.5 eV there. Any that fail several tests are counted under only one. The method's own check against measurements was made without these tests. PET-MAD gives forces in two ways, as the gradient of its energy and by a quicker direct prediction, which needn't agree with it. The glass alone was quenched with the gradient. The stacks, and the glasses in the method's own check against measurements, were quenched with the direct forces. On average, the middles of the stacks' films are 89% as dense as the glass. The optical permittivity is from r²SCAN in VASP.", "check_against_measurements": {"summary": "Barriers for holes were compared with 18 photoemission values from three groups, mostly of simple oxides on GaN. A change of insulator within one group's values was 0.63 eV off, against 1.03 eV for predicting no change, but among the metal oxides alone it was hardly better than predicting no change. Barriers for electrons failed the same check (1.6 eV off, no better than no change), and oxynitrides, the interface's own dipole and the other properties are unchecked.", "properties": {"barrier for holes": {"bar": "missed, with an error in a change of 0.63 eV, where 0.5 was allowed and predicting no change gives 1.03", "least_change_taken_as_resolved": "0.65 eV"}}, "failed": {"barrier for electrons": "an error in a change of 1.63 eV, against a bar of 0.50 and 1.60 for predicting no change"}}, "known_limit": "Against 12 measured cases on GaN and SiC, ten of this method's conduction edges were within about 0.8 eV, as often high as low. MgO's was about 3 eV too low, and that of an oxide of Al and Ti 1.5 eV too high. So a change in the barrier for electrons between insulators was no better than predicting none.", "caveats": ["By our own rule, a cell is partly crystallised if its cations' strongest Bragg peak is over half a perfect crystal's. Glassy ones have 0.15 to 0.4 of it, and some lie between.", "The hybrid's gaps of these glasses can miss those of real films by about 2 eV either way. Silica's is 9.9 eV against a measured 8.9 (Afanas'ev and Stesmans, 2000), and MgO's barriers on GaN are 2.3 eV for holes and 0.1 for electrons, against a measured 1.2 and 2.8 (Supardan and colleagues, 2019)."], "against_photoemission": "This very pair wasn't compared. In the check's Al₂O₃ on GaN, the insulator's conduction edge over the channel's valence edge is 0.13 eV above the median of 3 series of measurements (whose values span 0.8 eV), and the barrier for holes is within 0.1 eV of the median of 2 series of measurements (whose values span 0.8 eV). This design may miss by another amount.", "percent_of_stacks_with_a_gap": 100.0, "channel_gap_ev": 3.154, "values": {"electron_barrier_ev": 2.468, "hole_barrier_ev": 1.399, "insulator_gap_ev": 7.021, "density_g_cm3": 3.848, "optical_permittivity": 2.828}, "standard_errors_of_sampling": {"electron_barrier_ev": 0.18, "hole_barrier_ev": 0.178, "insulator_gap_ev": 0.069, "density_g_cm3": 0.033, "optical_permittivity": 0.016}, "tests_of_the_structures": {"stacks": {"calculated": 10, "passed": 10}, "cells_of_the_glass": {"calculated": 6, "passed": 6}}, "definitions": "The barrier for holes is the channel's valence edge less the insulator's, and that for electrons is the insulator's conduction edge less the channel's. By our own rule, the glass's valence edge passes over one filled level for every 20 anions, which in oxides usually puts it 0.2 to 0.7 eV under the highest, and with nitrogen can put it further. Its conduction edge passes over up to as many empty levels that are spread over fewer than ten atoms.", "run_times": ["r²SCAN and HSE06 on the channel's crystal in our DFT code (4 atoms): 11 s on 16 vCPUs (Intel Xeon).", "melt and quench of the insulator on the channel with PET-MAD, 10 runs (302 atoms): 907 to 1,875 s each on 16 vCPUs (AMD EPYC, Intel Xeon).", "r²SCAN relaxation of the stack in our DFT code, 10 runs (392 atoms): 325 to 729 s each on 16 vCPUs (AMD EPYC, Intel Xeon).", "melt, quench and vibrations of the glass with PET-MAD, on its energy's gradient, 6 runs (120 atoms): 2,595 to 2,861 s each on 4 vCPUs (Intel Xeon).", "r²SCAN relaxation of the glass in our DFT code, 6 runs (120 atoms): 81 to 451 s each on 16 vCPUs (AMD EPYC, Intel Xeon).", "levels of the glass in our DFT code, once with HSE06 and twice with dielectric-dependent PBE0, 6 runs (120 atoms): 191 to 364 s each on 16 vCPUs (AMD EPYC, Intel Xeon)."]}